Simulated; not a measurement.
{"title": "The residual resistivity of amorphous Mo36Si54C10", "composition, at.%": {"Mo": 35.7, "Si": 54.3, "C": 10.0}, "series": ["The residual resistivity of amorphous Mo–Si–C with Mo:Si about 2:3", "The residual resistivity of amorphous Mo–Si–C with about 10 at.% C"], "method": "The Kubo–Greenwood formula, summed by our own script on the levels and velocities of plane-wave PAW DFT in VASP 6.6.1, in r²SCAN, PBEsol and LDA, all on structures that PBEsol relaxed at 520 eV on 2×2×2 k-points. Each method has one self-consistent run on each cell, on 8 other inequivalent k-points, at 400 eV, with a Gaussian smearing of 0.1 eV and the PBE PAW datasets C, Si and Mo. The runs have no spin, and no moments were tried. A periodic cell conducts perfectly by itself, so each one's conductivity, as a mean over directions, was summed with an added scattering rate η of 0.1 to 0.5 eV (a Lorentzian's half width), and fitted to 1/(ρ + aη) + cη. The result is the cells' mean ρ, and the extrapolation is our own. The atoms are at rest, so it leaves out phonons, as well as grain boundaries, surfaces, spin–orbit coupling and localisation beyond the cell.", "structures found by": "Three glasses of 140 atoms in a cube were quenched on the learned potential PET-MAD-XS, which has no spin, with every mass set to 40 u. Each random packing was held at 4200 K for 4 ps, cooled to 1260 K at a fixed volume, in 20 ps, and then further at zero pressure. The learned potential PET-MAD relaxed its atoms, and PBEsol then relaxed those and its volume. That is a far faster quench than any real one, and a deposited film may be less dense, differently ordered, partly crystalline or of several phases.", "our tests": "We haven't tested the size of the glass's cell, or the speed of its quench.", "lab check": "This method missed its lab check on glasses. r²SCAN (or PBEsol, for one with moments) was off by a factor of 1.5 on average, where our limit for passing is 1.35, against the measured resistivities of 14 amorphous alloys of transition metals with Si, Al or N. It was too low for 12 of them, and sevenfold too low for the richest in Si. It also put two of Ti with Si in the wrong order, among three pairs that differ only in composition. All were of two elements, only one had N, and none had Cu, Ru, Rh, Ir, B, C, O or two transition metals.", "doubts": ["In our lab check, glasses with 65% of Si or more came out too low, by up to sevenfold."], "results": {"r²SCAN": {"the residual resistivity, in µΩ·cm": 300, "the same from each cell alone, µΩ·cm": [271, 300, 328], "the same from η of 0.2 to 0.6 eV, µΩ·cm": 296, "states at the Fermi level, per eV and atom": 0.4}, "PBEsol": {"the residual resistivity, in µΩ·cm": 278, "the same from each cell alone, µΩ·cm": [253, 283, 299], "the same from η of 0.2 to 0.6 eV, µΩ·cm": 275, "states at the Fermi level, per eV and atom": 0.44}, "LDA": {"the residual resistivity, in µΩ·cm": 276, "the same from each cell alone, µΩ·cm": [251, 281, 296], "the same from η of 0.2 to 0.6 eV, µΩ·cm": 273, "states at the Fermi level, per eV and atom": 0.44}}, "the methods' range, as % of their mean": 8, "each element's rough share of the states at the Fermi level within the atoms' spheres, in r²SCAN, %": {"Mo": 86, "Si": 11, "C": 3}, "the relaxed cells, in PBEsol": {"density, g/cm³": 6.11, "shortest and typical distance from an atom of the first element to the nearest of the second, Å": {"C–C": [1.38, 3.12], "C–Mo": [1.99, 2.07], "C–Si": [1.79, 1.98], "Mo–Mo": [2.57, 2.89], "Mo–Si": [2.3, 2.47], "Si–Si": [2.33, 2.45]}}, "the first cell": {"vectors, Å": [[12.439, 0.0, 0.0], [0.0, 12.439, 0.0], [0.0, 0.0, 12.439]], "atoms, Å": [["C", 10.44, 2.44, 11.15], ["C", 0.9, 6.99, 6.01], ["C", 7.5, 9.47, 2.86], ["C", 5.24, 11.07, 4.44], ["C", 7.1, 10.14, 10.75], ["C", 2.77, 1.05, 2.65], ["C", 8.78, 2.91, 1.52], ["C", 12.33, 9.07, 9.25], ["C", 7.3, 11.42, 1.02], ["C", 3.54, 3.65, 0.08], ["C", 0.58, 8.27, 3.22], ["C", 6.66, 2.35, 7.0], ["C", 3.64, 10.93, 1.82], ["C", 10.43, 6.77, 5.83], ["Si", 7.54, 2.23, 10.68], ["Si", 1.0, 4.41, 1.02], ["Si", 10.4, 8.41, 7.06], ["Si", 12.31, 6.3, 2.98], ["Si", 7.45, 12.01, 10.83], ["Si", 11.99, 0.55, 3.52], ["Si", 4.85, 2.77, 6.38], ["Si", 2.46, 9.16, 3.64], ["Si", 8.45, 4.76, 0.75], ["Si", 9.45, 1.72, 7.58], ["Si", 2.25, 3.15, 6.02], ["Si", 10.59, 3.73, 6.58], ["Si", 5.58, 3.55, 2.77], ["Si", 5.12, 3.39, 11.42], ["Si", 1.9, 11.98, 1.65], ["Si", 1.61, 7.26, 10.31], ["Si", 1.32, 12.22, 4.96], ["Si", 7.53, 6.12, 2.83], ["Si", 0.45, 1.53, 6.27], ["Si", 0.16, 4.85, 8.14], ["Si", 5.04, 5.49, 10.14], ["Si", 6.4, 8.82, 9.66], ["Si", 6.4, 5.32, 5.07], ["Si", 4.78, 12.06, 7.81], ["Si", 2.53, 9.34, 11.61], ["Si", 5.06, 8.65, 3.54], ["Si", 11.26, 11.63, 11.38], ["Si", 4.6, 6.53, 0.5], ["Si", 3.91, 2.0, 8.62], ["Si", 6.59, 7.07, 11.61], ["Si", 9.25, 1.68, 0.15], ["Si", 2.76, 1.1, 10.56], ["Si", 6.1, 0.37, 0.41], ["Si", 1.62, 1.65, 0.13], ["Si", 7.39, 5.63, 8.28], ["Si", 9.03, 7.17, 1.27], ["Si", 9.81, 0.09, 2.43], ["Si", 9.55, 9.18, 3.97], ["Si", 2.97, 4.42, 9.12], ["Si", 12.09, 2.94, 4.58], ["Si", 0.87, 3.8, 10.58], ["Si", 8.71, 3.84, 9.02], ["Si", 0.51, 6.8, 0.21], ["Si", 7.74, 0.2, 6.17], ["Si", 2.97, 7.39, 8.29], ["Si", 3.85, 4.88, 4.78], ["Si", 9.29, 2.08, 4.83], ["Si", 2.46, 10.95, 7.09], ["Si", 4.14, 9.9, 5.48], ["Si", 10.61, 4.5, 3.56], ["Si", 8.61, 6.7, 10.07], ["Si", 4.75, 5.12, 7.15], ["Si", 10.55, 7.48, 11.96], ["Si", 0.29, 10.32, 5.93], ["Si", 11.37, 10.44, 1.0], ["Si", 5.82, 9.72, 12.15], ["Si", 4.2, 10.81, 10.07], ["Si", 11.71, 0.98, 8.27], ["Si", 8.51, 6.35, 5.99], ["Si", 6.43, 9.27, 6.58], ["Si", 8.93, 9.75, 11.13], ["Si", 10.0, 4.44, 11.17], ["Si", 8.89, 9.62, 1.55], ["Si", 10.9, 11.56, 6.88], ["Si", 7.05, 10.58, 4.38], ["Si", 7.18, 1.13, 8.49], ["Si", 1.47, 12.31, 8.88], ["Si", 5.14, 0.36, 5.28], ["Si", 2.49, 6.85, 1.64], ["Si", 9.38, 10.42, 8.58], ["Si", 1.26, 9.1, 1.26], ["Si", 11.69, 2.83, 0.32], ["Si", 9.95, 12.14, 4.75], ["Si", 5.55, 7.31, 8.04], ["Si", 1.58, 4.25, 3.93], ["Si", 5.96, 1.06, 2.76], ["Mo", 1.44, 11.57, 11.34], ["Mo", 0.39, 10.5, 3.22], ["Mo", 1.97, 6.73, 4.16], ["Mo", 7.28, 8.03, 4.59], ["Mo", 5.32, 0.99, 10.53], ["Mo", 3.05, 0.87, 6.53], ["Mo", 4.22, 7.76, 10.48], ["Mo", 1.85, 9.61, 9.17], ["Mo", 6.63, 8.08, 1.52], ["Mo", 8.07, 3.91, 6.56], ["Mo", 10.18, 5.91, 7.84], ["Mo", 8.04, 8.03, 7.91], ["Mo", 4.39, 9.57, 7.95], ["Mo", 1.48, 2.47, 8.46], ["Mo", 7.35, 4.73, 10.93], ["Mo", 12.39, 1.47, 10.76], ["Mo", 12.44, 9.03, 11.44], ["Mo", 4.48, 7.38, 5.73], ["Mo", 9.16, 11.68, 0.28], ["Mo", 5.77, 10.88, 2.17], ["Mo", 3.34, 4.51, 2.09], ["Mo", 6.88, 2.7, 0.68], ["Mo", 11.16, 8.33, 2.09], ["Mo", 3.4, 11.81, 3.68], ["Mo", 1.2, 2.34, 2.45], ["Mo", 2.65, 5.27, 11.7], ["Mo", 3.81, 11.61, 12.33], ["Mo", 8.75, 10.35, 6.08], ["Mo", 12.02, 5.49, 5.48], ["Mo", 3.77, 2.27, 3.98], ["Mo", 11.03, 3.22, 9.14], ["Mo", 11.93, 5.96, 10.48], ["Mo", 6.72, 2.17, 4.87], ["Mo", 3.97, 1.93, 1.06], ["Mo", 2.13, 8.6, 6.29], ["Mo", 5.94, 3.45, 8.7], ["Mo", 11.87, 8.27, 5.02], ["Mo", 9.81, 6.65, 3.78], ["Mo", 12.09, 0.32, 1.04], ["Mo", 10.42, 8.32, 9.62], ["Mo", 8.09, 3.79, 3.25], ["Mo", 0.25, 7.35, 8.0], ["Mo", 6.95, 11.1, 8.57], ["Mo", 2.26, 5.49, 6.84], ["Mo", 11.79, 11.05, 9.16], ["Mo", 11.06, 5.35, 1.06], ["Mo", 10.61, 2.44, 2.5], ["Mo", 9.6, 0.76, 10.06], ["Mo", 5.03, 6.28, 3.06], ["Mo", 3.88, 8.94, 1.24]]}, "notes_on_the_results": {"doubts": ["Up to 4 of a cell's light atoms ended within 1.6 Å of another, and so are bonded to each other."]}, "run_times": ["melting and quenching, on the learned potential PET-MAD-XS, 3 runs (140 atoms): 1,118 to 1,152 s each on 4 vCPUs (AMD EPYC).", "relaxations with the learned potential PET-MAD, and not DFT, 3 runs (140 atoms): 35 to 86 s each on 4 vCPUs (AMD EPYC).", "PBEsol relaxation, in VASP, 7 runs (140 atoms): 711 to 2,390 s each on 32 vCPUs (AMD EPYC).", "r²SCAN single point with optical matrix elements, in VASP, 3 runs (140 atoms): 775 to 1,013 s each on 32 vCPUs (AMD EPYC, Intel Xeon).", "PBEsol single point with optical matrix elements, in VASP, 3 runs (140 atoms): 408 to 831 s each on 32 vCPUs (AMD EPYC).", "LDA single point with optical matrix elements, in VASP, 3 runs (140 atoms): 394 to 481 s each on 32 vCPUs (AMD EPYC, Intel Xeon)."]}